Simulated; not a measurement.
{"material": "amorphous Ta₀.₈Y₀.₂O₂.₃ on monolayer WS₂", "family": "amorphous insulators on monolayer channels", "design": {"channel": "WS2", "host": "Ta", "guest": "Y", "share": 0.2, "nitrogen": 0}, "what": "one periodic stack of amorphous Ta₀.₈Y₀.₂O₂.₃ and monolayer WS₂, with two interfaces", "formula": "Ta27W12Y7H8O82S24", "method": "A stack is periodic, with one perfect trigonal prismatic sheet of 12 formula units between the two faces of a film of the insulator. The film was melted and quenched alone by the learned potential PET-MAD, with every mass set to 25 u, and four hydrogens on each face, which extra anions balance (two H₂O in an oxide). Restraints kept it within 21 Å, the anions apart, and each hydrogen on an anion near its face. That potential, with D3's dispersion, laid the sheet on the film and set the stack's height. Then r²SCAN+rVV10 relaxed its atoms for up to about eight steps at Γ, and r²SCAN at one other k-point lined up the sheet and the film's middle by the potentials at their atoms. The insulator's edges are medians over 6 cells of the glass alone, which PET-MAD quenched and r²SCAN relaxed. They are from PBE0 with 1/ε∞ of exact exchange, in one snapshot of PET-MAD's zero-point and 300 K vibrations. The sheet is cut from the 2H crystal, as r²SCAN+rVV10 relaxes that. Its edges are the free sheet's in HSE06, each moved as spin–orbit coupling moves r²SCAN's. The code is our DFT code, but for the crystal, the spin–orbit shifts and the glass's ε∞, which are VASP's.", "check_against_measurements": {"summary": "This method failed its check, against 20 barriers for holes by photoemission on MoS₂ and WS₂ of one or more layers. A change of insulator was 1.31 eV off (root mean square), where 0.5 was allowed and predicting no change gives 1.28. The values were 1.0 eV off, and the worst, one each of TiO₂ and ZnO, 2.5 eV. Three changes of channel on silica were 0.95 eV off, against 0.57. Six conduction edges by internal photoemission were from 0.4 eV too low to 1.4 eV too high. These figures are from before hydrogen was tethered to the anions in the melt. The channel's gap, which the barrier for electrons subtracts, is unchecked, as are the density, the permittivity and the bonds.", "properties": {}}, "caveats": ["The barriers rest on the dipoles of the film's faces, which the potential and the assumed amount of hydrogen set, and the standard errors leave that out. The potential feels no long-range field, and nothing keeps a film unpolarised. So a stack's barriers are for the film's middle, between faces whose own can differ by 2 eV. An insulator that is grown on a sheet may meet it quite differently, and its screening of the sheet's gap isn't included.", "A stack has a gap if r²SCAN gives it over 0.3 eV at its one k-point. The others are averaged in, and the mean is unsound if they are the majority.", "By our own rule, a cell is partly crystallised if its cations' strongest Bragg peak is over half a perfect crystal's. Glassy ones have 0.15 to 0.4 of it, and some lie between.", "The hybrid's gaps of these glasses can miss those of real films by about 2 eV either way. Silica's is 9.9 eV against a measured 8.9 (Afanas'ev and Stesmans, 2000).", "The quick quench leaves defects in some films, such as molecules of water, or silicon with under four anions."], "this_stack": {"electron_barrier_ev": 1.157, "hole_barrier_ev": 2.326, "r2scan_gap_at_one_k_point_ev": 2.456}, "mean_of_all_stacks": {"electron_barrier_ev": 1.006, "hole_barrier_ev": 2.474, "percent_with_a_gap": 100.0}, "partly_crystallised": false, "strongest_bragg_peak_of_the_cations": 0.205, "closest_pair_across_without_hydrogen": {"atoms": "S–O", "angstrom": 2.9}, "hydrogens_on_no_anion": 0, "oxygens_with_two_or_more_hydrogens": 2, "quench_ps": 13.8, "structure_from_learned_potential": {"lattice_angstrom": [[10.97, 0.0, 0.0], [-5.485, 9.5, 0.0], [0.0, 0.0, 27.227]], "sites_fractional": [["W", 0.1734, 0.6617, 0.0589], ["S", 0.841, 0.3299, 0.0021], ["S", 0.8407, 0.3289, 0.1168], ["W", 0.342, 0.9973, 0.0587], ["S", 0.0065, 0.6625, 0.0023], ["S", 0.0082, 0.6629, 0.1169], ["W", 0.174, 0.1633, 0.0586], ["S", 0.8397, 0.8277, 0.0025], ["S", 0.8404, 0.8302, 0.1169], ["W", 0.3403, 0.4958, 0.0591], ["S", 0.0068, 0.163, 0.0016], ["S", 0.0072, 0.1619, 0.1155], ["W", 0.5085, 0.8296, 0.0587], ["S", 0.1734, 0.4954, 0.0016], ["S", 0.1737, 0.4959, 0.1165], ["W", 0.5068, 0.3293, 0.059], ["S", 0.1731, 0.9947, 0.0025], ["S", 0.1757, 0.9971, 0.1156], ["W", 0.6735, 0.6622, 0.0599], ["S", 0.3403, 0.3293, 0.0014], ["S", 0.3397, 0.3289, 0.1163], ["W", 0.8404, 0.9956, 0.0588], ["S", 0.5083, 0.6623, 0.0019], ["S", 0.5067, 0.6631, 0.1166], ["W", 0.6736, 0.1624, 0.059], ["S", 0.3402, 0.8292, 0.0015], ["S", 0.3415, 0.8306, 0.1148], ["W", 0.8403, 0.4957, 0.0597], ["S", 0.5074, 0.1633, 0.0013], ["S", 0.5072, 0.163, 0.1163], ["W", 0.0064, 0.8284, 0.0597], ["S", 0.6748, 0.4969, 0.0022], ["S", 0.6733, 0.4953, 0.1169], ["W", 0.0074, 0.3293, 0.0592], ["S", 0.6748, 0.9964, 0.0014], ["S", 0.6745, 0.9963, 0.1162], ["O", 0.0492, 0.9756, 0.2184], ["O", 0.351, 0.604, 0.4739], ["O", 0.0076, 0.0899, 0.7389], ["O", 0.1564, 0.7964, 0.4102], ["O", 0.3505, 0.2932, 0.3664], ["Ta", 0.6906, 0.1391, 0.7617], ["Ta", 0.2282, 0.1745, 0.6092], ["O", 0.1561, 0.1867, 0.8376], ["Ta", 0.5883, 0.9751, 0.4079], ["Ta", 0.4087, 0.5304, 0.7295], ["O", 0.7147, 0.4743, 0.3105], ["O", 0.5297, 0.8405, 0.3586], ["O", 0.5428, 0.7074, 0.7472], ["O", 0.2805, 0.1264, 0.7548], ["Y", 0.4247, 0.7646, 0.2826], ["O", 0.1972, 0.9866, 0.3377], ["O", 0.0294, 0.0967, 0.428], ["Ta", 0.0099, 0.4659, 0.7824], ["O", 0.6945, 0.8363, 0.5355], ["O", 0.757, 0.2773, 0.2622], ["O", 0.9881, 0.3597, 0.6165], ["O", 0.8437, 0.6874, 0.512], ["O", 0.3751, 0.8811, 0.6903], ["O", 0.1049, 0.6795, 0.6452], ["O", 0.9423, 0.325, 0.5153], ["O", 0.884, 0.7158, 0.4214], ["Ta", 0.2231, 0.6972, 0.7011], ["O", 0.0635, 0.9144, 0.486], ["O", 0.4067, 0.3293, 0.6193], ["Y", 0.4908, 0.4389, 0.3103], ["O", 0.8645, 0.7922, 0.7198], ["Y", 0.896, 0.5076, 0.265], ["O", 0.5348, 0.4987, 0.5206], ["Y", 0.0089, 0.2603, 0.6876], ["O", 0.9271, 0.5916, 0.7677], ["O", 0.1949, 0.7522, 0.5113], ["O", 0.0707, 0.4566, 0.2684], ["O", 0.485, 0.2097, 0.3094], ["Ta", 0.6267, 0.1521, 0.3041], ["O", 0.4975, 0.0809, 0.7592], ["O", 0.0066, 0.1906, 0.2215], ["O", 0.073, 0.7574, 0.2662], ["Ta", 0.833, 0.3446, 0.462], ["O", 0.1573, 0.8504, 0.7294], ["O", 0.2684, 0.7347, 0.2209], ["Ta", 0.9456, 0.4977, 0.6365], ["O", 0.9001, 0.7706, 0.3261], ["O", 0.9664, 0.541, 0.4638], ["O", 0.8813, 0.525, 0.5767], ["O", 0.7729, 0.6853, 0.8123], ["O", 0.0441, 0.5029, 0.8504], ["Ta", 0.7204, 0.5197, 0.5409], ["O", 0.0445, 0.1463, 0.6229], ["O", 0.9683, 0.5811, 0.346], ["O", 0.545, 0.4788, 0.7086], ["O", 0.5028, 0.075, 0.3803], ["O", 0.3626, 0.6254, 0.5635], ["O", 0.0178, 0.4703, 0.7038], ["O", 0.2374, 0.3245, 0.7019], ["O", 0.6298, 0.5839, 0.3756], ["Ta", 0.098, 0.3069, 0.2751], ["O", 0.4811, 0.8814, 0.4627], ["Ta", 0.9155, 0.1569, 0.393], ["O", 0.8098, 0.3189, 0.7886], ["O", 0.0637, 0.3313, 0.7711], ["O", 0.8223, 0.6411, 0.2233], ["O", 0.7881, 0.8742, 0.2665], ["Ta", 0.9887, 0.2293, 0.5608], ["Ta", 0.1773, 0.1239, 0.4778], ["O", 0.0409, 0.8783, 0.8235], ["Ta", 0.1299, 0.0255, 0.8696], ["O", 0.3386, 0.4285, 0.7863], ["O", 0.0196, 0.1987, 0.3339], ["Y", 0.7396, 0.8939, 0.7234], ["O", 0.3138, 0.5974, 0.6851], ["O", 0.768, 0.4237, 0.6681], ["Ta", 0.3554, 0.4783, 0.5206], ["O", 0.0087, 0.9886, 0.9168], ["Ta", 0.6518, 0.9194, 0.5859], ["O", 0.1952, 0.6408, 0.7677], ["Ta", 0.5788, 0.3895, 0.658], ["Ta", 0.9117, 0.8105, 0.2549], ["Ta", 0.1145, 0.7766, 0.3374], ["O", 0.7032, 0.9991, 0.7906], ["Y", 0.8467, 0.8788, 0.4766], ["Ta", 0.3649, 0.7574, 0.5161], ["Ta", 0.9828, 0.778, 0.7625], ["O", 0.2843, 0.3662, 0.2703], ["O", 0.4782, 0.9008, 0.5642], ["O", 0.5248, 0.6454, 0.2932], ["O", 0.9882, 0.0923, 0.5188], ["O", 0.2656, 0.3213, 0.4753], ["O", 0.1995, 0.3413, 0.564], ["O", 0.2596, 0.7493, 0.3268], ["O", 0.7367, 0.3888, 0.4084], ["O", 0.7431, 0.1413, 0.4452], ["O", 0.6614, 0.8542, 0.6465], ["O", 0.7942, 0.1064, 0.5833], ["O", 0.5404, 0.9912, 0.2692], ["O", 0.5032, 0.1976, 0.6758], ["O", 0.301, 0.045, 0.8938], ["O", 0.7026, 0.3603, 0.507], ["O", 0.7611, 0.9398, 0.4093], ["O", 0.9758, 0.3352, 0.4145], ["Ta", 0.7868, 0.5558, 0.3741], ["Y", 0.701, 0.7909, 0.3401], ["Ta", 0.0445, 0.7378, 0.4648], ["O", 0.2417, 0.0509, 0.6522], ["O", 0.2411, 0.1196, 0.5454], ["Ta", 0.1796, 0.2252, 0.7664], ["O", 0.746, 0.1185, 0.3502], ["O", 0.304, 0.102, 0.4376], ["O", 0.7714, 0.1262, 0.7032], ["O", 0.6584, 0.5231, 0.6056], ["Ta", 0.3505, 0.0398, 0.7103], ["Ta", 0.3545, 0.1306, 0.3682], ["H", 0.1914, 0.7487, 0.235], ["H", 0.0188, 0.1085, 0.2152], ["H", 0.2923, 0.7771, 0.1884], ["H", 0.1323, 0.9847, 0.2032], ["H", 0.7262, 0.5842, 0.8086], ["H", 0.7866, 0.7046, 0.847], ["H", 0.3475, 0.0605, 0.9251], ["H", 0.1314, 0.5671, 0.8659]]}, "structure_after_r2scan": {"lattice_angstrom": [[10.97, 0.0, 0.0], [-5.485, 9.5, 0.0], [0.0, 0.0, 27.227]], "sites_fractional": [["W", 0.2204, 0.6452, 0.0604], ["S", 0.8877, 0.3122, 0.0027], ["S", 0.8871, 0.312, 0.1182], ["W", 0.3879, 0.9794, 0.0602], ["S", 0.0538, 0.6451, 0.0027], ["S", 0.053, 0.6451, 0.1179], ["W", 0.2207, 0.1457, 0.0597], ["S", 0.8862, 0.8108, 0.0026], ["S", 0.8868, 0.8122, 0.1176], ["W", 0.3873, 0.479, 0.0604], ["S", 0.0542, 0.1473, 0.0025], ["S", 0.0549, 0.1454, 0.1171], ["W", 0.5555, 0.8124, 0.0601], ["S", 0.2205, 0.479, 0.0028], ["S", 0.2209, 0.4791, 0.1184], ["W", 0.554, 0.3119, 0.0601], ["S", 0.2208, 0.9783, 0.0027], ["S", 0.2207, 0.979, 0.1176], ["W", 0.7205, 0.6449, 0.0605], ["S", 0.3875, 0.3128, 0.0024], ["S", 0.3871, 0.3119, 0.1178], ["W", 0.8879, 0.9791, 0.0598], ["S", 0.5543, 0.6452, 0.0027], ["S", 0.5542, 0.6455, 0.1182], ["W", 0.721, 0.1454, 0.0603], ["S", 0.3876, 0.812, 0.0027], ["S", 0.389, 0.8129, 0.1171], ["W", 0.8869, 0.4783, 0.0603], ["S", 0.5543, 0.1455, 0.0025], ["S", 0.5545, 0.1458, 0.118], ["W", 0.0533, 0.8118, 0.0601], ["S", 0.7208, 0.4787, 0.0026], ["S", 0.72, 0.4776, 0.118], ["W", 0.0542, 0.3126, 0.0606], ["S", 0.7212, 0.9791, 0.0023], ["S", 0.722, 0.9792, 0.1179], ["O", 0.0363, 0.9744, 0.2181], ["O", 0.3405, 0.6076, 0.4741], ["O", 0.9924, 0.0963, 0.7409], ["O", 0.1398, 0.7942, 0.4114], ["O", 0.3338, 0.2932, 0.3667], ["Ta", 0.6761, 0.1452, 0.7603], ["Ta", 0.2137, 0.1816, 0.6084], ["O", 0.1527, 0.1902, 0.8376], ["Ta", 0.571, 0.9753, 0.408], ["Ta", 0.3967, 0.5365, 0.7293], ["O", 0.6943, 0.4696, 0.3116], ["O", 0.5117, 0.8406, 0.3587], ["O", 0.5385, 0.7082, 0.7491], ["O", 0.2673, 0.1337, 0.7524], ["Y", 0.404, 0.7626, 0.2825], ["O", 0.173, 0.9844, 0.3396], ["O", 0.011, 0.0965, 0.4286], ["Ta", 0.9961, 0.4749, 0.7812], ["O", 0.6782, 0.8338, 0.5379], ["O", 0.7406, 0.2753, 0.2637], ["O", 0.9717, 0.3617, 0.6168], ["O", 0.8265, 0.6886, 0.5112], ["O", 0.365, 0.8884, 0.6879], ["O", 0.0939, 0.6844, 0.6436], ["O", 0.925, 0.3245, 0.5159], ["O", 0.8693, 0.7163, 0.4209], ["Ta", 0.2115, 0.7045, 0.6998], ["O", 0.0459, 0.9152, 0.4864], ["O", 0.393, 0.3352, 0.6191], ["Y", 0.4714, 0.4383, 0.3101], ["O", 0.8618, 0.8013, 0.7128], ["Y", 0.8771, 0.5057, 0.266], ["O", 0.5188, 0.4976, 0.5193], ["Y", 0.9945, 0.2655, 0.6884], ["O", 0.9144, 0.6049, 0.7685], ["O", 0.1798, 0.7538, 0.5118], ["O", 0.0531, 0.4572, 0.2676], ["O", 0.4624, 0.2045, 0.3088], ["Ta", 0.6066, 0.1499, 0.3047], ["O", 0.482, 0.0848, 0.758], ["O", 0.9854, 0.1873, 0.2206], ["O", 0.0551, 0.7588, 0.2673], ["Ta", 0.8148, 0.3438, 0.4628], ["O", 0.1489, 0.8566, 0.7268], ["O", 0.2514, 0.7461, 0.2212], ["Ta", 0.9328, 0.5033, 0.6355], ["O", 0.8792, 0.7661, 0.326], ["O", 0.9477, 0.5408, 0.4654], ["O", 0.8679, 0.529, 0.5758], ["O", 0.7855, 0.7792, 0.8047], ["O", 0.0305, 0.5107, 0.8491], ["Ta", 0.7045, 0.52, 0.5403], ["O", 0.0292, 0.1501, 0.6242], ["O", 0.9495, 0.5791, 0.3466], ["O", 0.5289, 0.4798, 0.7084], ["O", 0.4845, 0.0755, 0.381], ["O", 0.3408, 0.6207, 0.5635], ["O", 0.0068, 0.4791, 0.7038], ["O", 0.2235, 0.3316, 0.7019], ["O", 0.6116, 0.5841, 0.3756], ["Ta", 0.0766, 0.3051, 0.2739], ["O", 0.4668, 0.8829, 0.4638], ["Ta", 0.8977, 0.1574, 0.3932], ["O", 0.7965, 0.3262, 0.7859], ["O", 0.0525, 0.3404, 0.7714], ["O", 0.8034, 0.6385, 0.2245], ["O", 0.7729, 0.875, 0.2665], ["Ta", 0.9707, 0.2292, 0.5618], ["Ta", 0.1593, 0.1241, 0.4778], ["O", 0.0535, 0.8886, 0.82], ["Ta", 0.1514, 0.0341, 0.866], ["O", 0.3248, 0.4351, 0.7862], ["O", 0.9988, 0.2, 0.3336], ["Y", 0.7357, 0.901, 0.726], ["O", 0.3074, 0.6082, 0.6847], ["O", 0.7571, 0.4331, 0.6678], ["Ta", 0.3395, 0.478, 0.5199], ["O", 0.0419, 0.983, 0.9173], ["Ta", 0.6367, 0.9174, 0.5884], ["O", 0.1828, 0.6487, 0.7665], ["Ta", 0.5656, 0.3941, 0.6574], ["Ta", 0.8953, 0.8095, 0.2548], ["Ta", 0.0946, 0.7754, 0.3389], ["O", 0.692, 0.0086, 0.7907], ["Y", 0.8288, 0.8802, 0.4776], ["Ta", 0.3498, 0.7586, 0.5169], ["Ta", 0.9746, 0.7907, 0.7595], ["O", 0.2625, 0.3626, 0.2714], ["O", 0.4624, 0.8971, 0.5663], ["O", 0.5059, 0.6447, 0.2932], ["O", 0.9708, 0.092, 0.52], ["O", 0.2431, 0.322, 0.4749], ["O", 0.1825, 0.3412, 0.5645], ["O", 0.2414, 0.7514, 0.3274], ["O", 0.7187, 0.389, 0.4098], ["O", 0.7257, 0.1413, 0.446], ["O", 0.6495, 0.8555, 0.6491], ["O", 0.7774, 0.105, 0.5842], ["O", 0.5222, 0.9893, 0.2697], ["O", 0.4937, 0.2024, 0.6738], ["O", 0.333, 0.0648, 0.8825], ["O", 0.684, 0.3563, 0.5086], ["O", 0.7438, 0.9406, 0.4094], ["O", 0.9569, 0.3354, 0.415], ["Ta", 0.768, 0.5555, 0.3746], ["Y", 0.6831, 0.7913, 0.3396], ["Ta", 0.028, 0.7378, 0.466], ["O", 0.2306, 0.0579, 0.6507], ["O", 0.2272, 0.1238, 0.545], ["Ta", 0.1671, 0.2327, 0.7673], ["O", 0.7255, 0.1169, 0.3513], ["O", 0.2872, 0.1034, 0.4382], ["O", 0.7567, 0.129, 0.7024], ["O", 0.6446, 0.5269, 0.6046], ["Ta", 0.338, 0.0453, 0.7083], ["Ta", 0.3348, 0.1292, 0.3681], ["H", 0.1719, 0.7573, 0.2352], ["H", 0.0022, 0.1082, 0.214], ["H", 0.277, 0.7883, 0.189], ["H", 0.125, 0.9867, 0.2069], ["H", 0.6956, 0.6922, 0.8068], ["H", 0.8098, 0.8185, 0.8373], ["H", 0.3704, 0.0552, 0.9134], ["H", 0.1071, 0.5857, 0.8666]]}, "definitions": "The barrier for holes is the channel's valence edge less the insulator's, and that for electrons is the insulator's conduction edge less the channel's. By our own rule, the glass's valence edge passes over one filled level for every 20 anions, which in oxides usually puts it 0.2 to 0.7 eV under the highest, and with nitrogen can put it further. Its conduction edge passes over up to as many empty levels that are spread over fewer than ten atoms.", "run_times": ["r²SCAN and HSE06 on the channel in our DFT code, 2 runs (3 to 12 atoms): 22 to 28 s each on 16 vCPUs (AMD EPYC, Intel Xeon).", "melt, quench and vibrations of the glass with PET-MAD, 6 runs (99 atoms): 1,159 to 2,492 s each on 4 vCPUs (AMD EPYC, Intel Xeon).", "r²SCAN relaxation of the glass in our DFT code, 6 runs (99 atoms): 208 to 518 s each on 16 vCPUs (AMD EPYC, Intel Xeon).", "levels of the glass in our DFT code, once with HSE06 and twice with dielectric-dependent PBE0, 6 runs (99 atoms): 199 to 825 s each on 16 vCPUs (AMD EPYC, Intel Xeon).", "melt and quench of the film with PET-MAD, 16 runs (124 atoms): 1,203 to 2,579 s each on 4 vCPUs (AMD EPYC, Intel Xeon).", "relaxation of the sheet on the film with PET-MAD and D3, 16 runs (160 atoms): 367 to 577 s each on 4 vCPUs (AMD EPYC, Intel Xeon).", "r²SCAN+rVV10 relaxation of the stack in our DFT code, 16 runs (160 atoms): 64 to 126 s each on 16 vCPUs (AMD EPYC, Intel Xeon)."]}